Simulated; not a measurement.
{"reaction": "[Ni(H₂O)₆]²⁺ + CH₄N₂O ⇌ [Ni(CH₄N₂O)(H₂O)₅]²⁺ + H₂O", "what": "Binding of CH₄N₂O, to give Ni(II) with 1 × urea, at a net charge of +2", "ligand": {"name": "urea", "as_a_neutral_molecule": "CH₄N₂O", "SMILES_without_its_movable_protons,_and_with_its_donors_numbered": "[NH2:2]C([NH2:3])=[O:1]"}, "about": "An equilibrium in water at 25 °C and infinite dilution, of the sort that decides what wet etches, cleans and polishes dissolve and keep in solution. A complex here has one central atom, and is given in its lowest form found, with whatever number of bound waters that has. Ions and ligands are crossed to fill series, so many of these species would really precipitate, polymerise or react further, or form too slowly to be seen, and none of that is considered.", "series": ["Binding of CH₄N₂O, to give M(II) with 1 × urea, at a net charge of +2", "Binding of L, with a charge of 0, to give Ni(II) with 1 × L, at a net charge of +2", "Binding of CH₄N₂O, to give Ni(II) with n × urea, at a net charge of +2"], "method": {"solvent": "There are two models of the water, both inside a continuum. The fuller one gives each solute 12 explicit outer waters, beyond any that are bound to its centre. The other has no outer waters. The continuum has no hydrogen bonds, and hydrates small or highly charged ions too weakly, so without outer waters a reaction that neutralises charge is often too favourable by many powers of ten.", "structures": "The learned potential OrbMol-v2, with a cheap continuum and corrections from DFT, searched the number of bound waters, the donors, the protons' places, the shape and the conformation. The lowest forms were then relaxed in B3LYP-D4 by PySCF, in C-PCM water with SMD's radii, with def2-SVP on H to F, def2-TZVP on heavier atoms (less the main groups' f functions), and diffuse functions on N, chalcogens and halogens. They were ranked by their free energy in ωB97M-V, the main method, less 8 kJ/mol for each bound water, which is our estimate of its gain from outer waters. The lowest was given outer waters, as were any close second and any likely form with one or two more bound waters, which may last only among outer ones. The lowest of those was then taken, by that method and the potential's vibrations, or by DFT's own where those were in doubt. It's used in every method. The model with no outer waters uses the form from which that cluster was begun, which needn't be its own lowest. Except under its clusters, a species is described below as it is with no outer waters.", "outer_waters": "The learned potential searched about 250 arrangements of the outer waters on that form, and B3LYP-D4 relaxed the whole of the likeliest cluster in which the solute keeps its protons and ligands. Its vibrations are from one-sided differences of DFT's forces, less the potential's estimate of their anharmonic error. A solute X has the chemical potential of X(H₂O)₁₂, less that of (H₂O)₁₂ at a twelfth of the liquid's concentration. One minimum so stands for the liquid's many arrangements. Bound waters may come off as it relaxes, which leaves more than 12 outer ones, and those further ones are subtracted at water's own chemical potential. The solute's conformation isn't searched again among the waters, so it may keep an inner hydrogen bond that they would really open. A free ligand, or an ion with only water's ligands, usually has the mean of two or three independent searches. Any CCSD(T) value with outer waters is ωB97M-V's, plus what CCSD(T) changes in the reaction without them, in which each proton is for this counted as H₃O⁺ less H₂O. There is none if a species has another form among the waters.", "free_energies": "All methods share the terms for nuclear motion: a rigid rotor with B3LYP-D4's unscaled harmonic vibrations, from differences of its forces, with Grimme's free-rotor entropy for modes under about 100 cm⁻¹. Small imaginary wavenumbers, which waters' nearly free turns often give, count as real. The terms include the spin's multiplicity and the symmetry number, which for a complex and its clusters is that of its donors on the nearest ideal polyhedron, halved if it's chiral and its ligand isn't. A linear complex has the whole molecule's, if that is larger. Other forms, conformers and orbital degeneracy aren't counted. Solutes are at 1 mol/L, and water is the pure liquid.", "energies": "Final energies are single points by PySCF, in the def2-TZVPD basis with density fitting, in SMD's continuum of water at 25 °C, with SMD18's radii for Br and I and at least 2 Å for each metal. Elements past Kr have def2's scalar-relativistic core potentials, and there is no other relativity, no spin–orbit coupling and no counterpoise correction. The second continuum is C-PCM, with 1.2 times the van der Waals radii (1.32 Å for H, and at least 2.4 Å for metals) and no surface tensions. The values in a vacuum are on the same structures. There most ions with two or more negative charges don't bind their last electrons, which only the basis holds in. Open shells are unrestricted. Several fillings of the centre's open shell were tried where its levels lie close.", "water": "With outer waters, a water molecule's chemical potential is the step from (H₂O)₁₂ to (H₂O)₁₃, by the means of about 16 searches of each. Without them, it's that of one molecule in the continuum, at 55.34 mol/L.", "properties": "Charges, spins and Wiberg's bond orders are of ωB97M-V's orbitals in SMD, in intrinsic atomic orbitals that are built on the free atoms' Hartree–Fock orbitals. The frontier levels are that calculation's too, where the lowest empty one is often a diffuse state, and the dipole is about the centre of mass.", "tests": "Of 464 species that were searched again with twice the starts, 13 came out over 14 kJ/mol lower with outer waters, which is 2.5 powers of ten in a constant, and 13 as much higher. The largest fall was 25 kJ/mol. Of 925 searches of outer waters on ions that had several, 1 ended over 25 kJ/mol above their middle one, or the lower of two. Such a stray is left out, but wouldn't be noticed in a complex with a ligand, which nearly always has only one. In 189 reactions with no outer waters, ωB97M-V/def2-QZVPPD was 2.9 kJ/mol from the main method on average (4.2% of their free energies' mean size). In 189 reactions with no outer waters, ωB97M-V by Psi4 was 0.9 kJ/mol from the main method on average (1.3% of their free energies' mean size).", "runs": "The runs below include those on rival forms, whose warnings needn't apply to the forms that are used."}, "doubts": ["Some of these results are doubtful; see the notes after them."], "results": [{"model": "with 12 outer waters", "equation": "[Ni(H₂O)₆]²⁺ + CH₄N₂O ⇌ [Ni(CH₄N₂O)(H₂O)₅]²⁺ + H₂O", "known_error": "Against 553 binding constants that were measured, or follow from measured constants, ωB97M-V's values with 12 outer waters were 2.5 powers of ten off on average (50% of their mean size), with a mean error of +1.8. The other methods' average misses were: PBE0-D3(BJ) 3.3, r²SCAN-D4 2.9, CCSD(T) 2.5 (on 131). Between like-charged cases that differ only in the ion or the ligand, the 2741 changes were off by 67% of their measured mean size, and 92% of the 1754 of a power of ten or more had the right sign. Within one oxidation state, the 2708 changes were off by 67% of their measured mean size, and 92% of the 1736 of a power of ten or more had the right sign. The check of ωB97M-V, whose marks were 2 powers of ten, 50% and 85%, was missed. For the 270 with a ligand that we class, like this one, as binding by one donor, the mean error was +0.3, with a standard deviation of 1.9. For the 78 with this case's charges, the mean error was +2.4, with a standard deviation of 1.8. For the 43 with this ion, the mean error was +3.4, with a standard deviation of 2.5. Too few have this ligand to give an error for those.", "scatter": "Independent searches of one solute's outer waters scatter by about 6 kJ/mol, which here is a standard deviation of about 1.3 in the value.", "log₁₀ K of binding": {"ωB97M-V": 0.8, "PBE0-D3(BJ)": 1.4, "r²SCAN-D4": 1.0}, "agreement": "The 3 methods agree in sign, and span 0.6. They share the structures and the model of the water, whose errors aren't in that spread."}, {"model": "with no outer waters", "equation": "[Ni(H₂O)₆]²⁺ + CH₄N₂O ⇌ [Ni(CH₄N₂O)(H₂O)₅]²⁺ + H₂O", "known_error": "Against 553 binding constants that were measured, or follow from measured constants, ωB97M-V's values with no outer waters were 9.3 powers of ten off on average (185% of their mean size), with a mean error of +9.3. The other methods' average misses were: PBE0-D3(BJ) 10.0, r²SCAN-D4 10.1, LC-ωPBE-D3(BJ) 10.4, CCSD(T) 9.1 (on 188). Between like-charged cases that differ only in the ion or the ligand, the 2741 changes were off by 121% of their measured mean size, and 93% of the 1754 of a power of ten or more had the right sign. Within one oxidation state, the 2708 changes were off by 120% of their measured mean size, and 93% of the 1736 of a power of ten or more had the right sign. The check of ωB97M-V, whose marks were 2 powers of ten, 50% and 85%, was missed. For the 270 with a ligand that we class, like this one, as binding by one donor, the mean error was +6.9, with a standard deviation of 5.1. For the 78 with this case's charges, the mean error was +4.3, with a standard deviation of 3.5. For the 43 with this ion, the mean error was +9.3, with a standard deviation of 5.4. Too few have this ligand to give an error for those.", "log₁₀ K of binding": {"ωB97M-V": 1.5, "PBE0-D3(BJ)": 1.5, "r²SCAN-D4": 1.5, "LC-ωPBE-D3(BJ)": 1.5}, "agreement": "The 4 methods agree in sign, and span 0.0, or 0% of ωB97M-V's value. They share the structures and the model of the water, whose errors aren't in that spread.", "in_another_continuum": {"ωB97M-V in C-PCM": 2.9}}], "free_energy's_parts_kJ_per_mol": {"ωB97M-V energy in a vacuum": -137.7, "ωB97M-V SMD solvation": 114.5, "B3LYP-D4 nuclear motion, with spin and symmetry": 14.8, "total with no outer waters": -8.3, "ωB97M-V change to the model with outer waters": 3.7, "total with 12 outer waters": -4.6}, "species": [{"species": "[Ni(H₂O)₆]²⁺", "spin": "triplet", "spins_tried": ["triplet"], "ωB97M-V_⟨S²⟩": 2.003, "coordination_number": 6, "shape": "octahedral", "bonds_to_the_centre": [{"donor": "H₂O", "B3LYP-D4_lengths_Å": [2.083, 2.084, 2.085, 2.086, 2.086, 2.088], "ωB97M-V_bond_orders": [0.17, 0.17, 0.17, 0.17, 0.17, 0.16]}], "ωB97M-V_charges_e": {"Ni": 1.42, "H₂O, on average": 0.1}, "ωB97M-V_spin_on_the_centre": 1.78, "most_positive_proton": {"on": "O", "ωB97M-V_charge_e": 0.436, "B3LYP-D4_bond_length_Å": 0.972}, "ωB97M-V_levels_eV": {"highest filled": -11.33, "lowest empty": 0.349}, "ωB97M-V_dipole_D": 3.65, "ωB97M-V_SMD_solvation_energy_kJ_per_mol": -916.6, "B3LYP-D4_zero_point_energy_kJ_per_mol": 390.5, "B3LYP-D4_symmetric_stretch_of_the_bonds_to_the_centre_cm⁻¹": 361, "symmetry_number": 24, "searched": {"relaxations by the learned potential": 264, "constitutions ranked by DFT": 7, "forms that DFT began to relax": 5}, "its_clusters_with_outer_waters": [{"hydrogen_bonds_given_to_the_outer_waters": 12, "hydrogen_bonds_taken_from_them": 6, "ωB97M-V_charge_on_them_e": 0.51, "B3LYP-D4_bonds_to_the_centre_Å": {"H₂O": [2.1, 2.103, 2.104, 2.112, 2.113, 2.114]}, "ωB97M-V_chemical_potential_less_that_with_no_outer_waters_kJ_per_mol": -19.2}, {"hydrogen_bonds_given_to_the_outer_waters": 12, "hydrogen_bonds_taken_from_them": 5, "ωB97M-V_charge_on_them_e": 0.55, "B3LYP-D4_bonds_to_the_centre_Å": {"H₂O": [2.098, 2.099, 2.101, 2.102, 2.119, 2.124]}, "ωB97M-V_chemical_potential_less_that_with_no_outer_waters_kJ_per_mol": -19.9}, {"hydrogen_bonds_given_to_the_outer_waters": 12, "hydrogen_bonds_taken_from_them": 5, "ωB97M-V_charge_on_them_e": 0.56, "B3LYP-D4_bonds_to_the_centre_Å": {"H₂O": [2.079, 2.094, 2.108, 2.108, 2.121, 2.14]}, "ωB97M-V_chemical_potential_less_that_with_no_outer_waters_kJ_per_mol": -19.3}]}, {"species": "CH₄N₂O", "spin": "singlet", "most_positive_proton": {"on": "N", "ωB97M-V_charge_e": 0.345, "B3LYP-D4_bond_length_Å": 1.014}, "ωB97M-V_most_negative_donor's_charge_e": -0.74, "ωB97M-V_levels_eV": {"highest filled": -10.119, "lowest empty": 1.067}, "ωB97M-V_dipole_D": 6.55, "ωB97M-V_SMD_solvation_energy_kJ_per_mol": -63.9, "B3LYP-D4_zero_point_energy_kJ_per_mol": 162.2, "symmetry_number": 2, "searched": {"relaxations by the learned potential": 132, "constitutions ranked by DFT": 1, "forms that DFT began to relax": 2}, "its_clusters_with_outer_waters": [{"hydrogen_bonds_given_to_the_outer_waters": 4, "hydrogen_bonds_taken_from_them": 3, "ωB97M-V_charge_on_them_e": -0.08, "ωB97M-V_chemical_potential_less_that_with_no_outer_waters_kJ_per_mol": 9.9}, {"hydrogen_bonds_given_to_the_outer_waters": 2, "hydrogen_bonds_taken_from_them": 3, "ωB97M-V_charge_on_them_e": -0.14, "ωB97M-V_chemical_potential_less_that_with_no_outer_waters_kJ_per_mol": 6.2}, {"hydrogen_bonds_given_to_the_outer_waters": 1, "hydrogen_bonds_taken_from_them": 3, "ωB97M-V_charge_on_them_e": -0.14, "ωB97M-V_chemical_potential_less_that_with_no_outer_waters_kJ_per_mol": 19.6}]}, {"species": "[Ni(CH₄N₂O)(H₂O)₅]²⁺", "spin": "triplet", "spins_tried": ["triplet"], "ωB97M-V_⟨S²⟩": 2.003, "coordination_number": 6, "shape": "octahedral", "opposite_each_other": ["H₂O and H₂O", "H₂O and H₂O", "H₂O and carbonyl O of CH₄N₂O"], "bonds_to_the_centre": [{"donor": "carbonyl O of CH₄N₂O", "B3LYP-D4_lengths_Å": [2.035], "ωB97M-V_bond_orders": [0.2]}, {"donor": "H₂O", "B3LYP-D4_lengths_Å": [2.087, 2.087, 2.094, 2.1, 2.104], "ωB97M-V_bond_orders": [0.16, 0.16, 0.16, 0.16, 0.16]}], "ωB97M-V_charges_e": {"Ni": 1.41, "CH₄N₂O": 0.1, "H₂O, on average": 0.1}, "ωB97M-V_spin_on_the_centre": 1.78, "most_positive_proton": {"on": "O", "ωB97M-V_charge_e": 0.438, "B3LYP-D4_bond_length_Å": 0.972}, "ωB97M-V_levels_eV": {"highest filled": -10.383, "lowest empty": 0.385}, "ωB97M-V_dipole_D": 3.48, "ωB97M-V_SMD_solvation_energy_kJ_per_mol": -835.2, "B3LYP-D4_zero_point_energy_kJ_per_mol": 493.9, "symmetry_number": 4, "searched": {"relaxations by the learned potential": 176, "constitutions ranked by DFT": 17, "forms that DFT began to relax": 9}, "B3LYP-D4_harmonic_wavenumbers_cm⁻¹": "46i 42 48 78 94 96 116 126 131 140 143 149 159 168 182 191 194 198 231 268 313 335 347 349 353 452 457 460 466 471 480 532 582 595 602 603 624 636 653 776 1035 1058 1143 1485 1562 1576 1578 1581 1584 1589 1606 1634 3497 3569 3656 3698 3741 3745 3747 3749 3749 3816 3820 3820 3823 3824", "B3LYP-D4_atoms_Å": "Ni 0.000 0.000 0.000; N -2.917 -1.743 0.262; C -2.992 -0.518 -0.288; N -4.206 -0.020 -0.593; O -1.960 0.181 -0.516; H -1.996 -2.163 0.380; H -3.746 -2.315 0.384; H -5.058 -0.549 -0.439; H -4.271 0.918 -0.974; O 0.470 -0.205 -2.023; O -0.454 0.197 2.027; O 2.028 -0.029 0.522; O 0.181 2.087 -0.133; O -0.017 -2.096 0.176; H -0.243 0.103 -2.607; H 1.262 0.282 -2.304; H -1.320 -0.165 2.279; H 0.186 -0.223 2.626; H 2.501 0.784 0.279; H 2.541 -0.754 0.128; H -0.174 2.539 0.651; H -0.303 2.467 -0.885; H 0.507 -2.442 0.918; H 0.316 -2.554 -0.614", "its_clusters_with_outer_waters": [{"hydrogen_bonds_given_to_the_outer_waters": 10, "hydrogen_bonds_taken_from_them": 6, "ωB97M-V_charge_on_them_e": 0.44, "B3LYP-D4_bonds_to_the_centre_Å": {"carbonyl O of CH₄N₂O": [2.102], "H₂O": [2.091, 2.091, 2.11, 2.117, 2.126]}, "ωB97M-V_chemical_potential_less_that_with_no_outer_waters_kJ_per_mol": -12.8}], "the_first_cluster's_B3LYP-D4_atoms_Å": "Ni 0.000 0.000 0.000; N -2.945 -1.789 -0.157; C -3.018 -0.512 -0.588; N -4.205 -0.043 -1.013; O -2.007 0.251 -0.573; H -2.005 -2.168 -0.006; H -3.717 -2.428 -0.330; H -5.034 -0.629 -1.032; H -4.284 0.927 -1.299; O 0.554 -0.450 -1.966; O -0.572 0.450 1.981; O 2.021 -0.111 0.623; O 0.273 2.073 -0.383; O -0.197 -2.045 0.386; H -0.021 -0.104 -2.700; H 1.480 -0.160 -2.187; H -1.331 -0.116 2.285; H 0.164 0.225 2.597; H 2.500 0.706 0.351; H 2.524 -0.855 0.190; H -0.029 2.598 0.403; H -0.322 2.359 -1.121; H -0.034 -2.356 1.312; H 0.309 -2.618 -0.234; O -2.422 -1.315 2.868; H -1.693 -1.958 3.005; H -2.842 -1.594 2.035; O 5.378 -3.397 0.642; H 5.285 -3.339 1.606; H 5.375 -4.349 0.456; O -0.908 0.556 -4.000; H -1.290 1.322 -3.507; H -1.668 0.008 -4.249; O 3.153 0.160 -2.465; H 3.257 0.946 -1.887; H 3.461 -0.589 -1.910; O 1.654 -0.492 3.282; H 2.243 -0.065 3.921; H 2.041 -0.348 2.385; O 1.126 -3.121 -1.733; H 0.849 -2.247 -2.095; H 0.807 -3.797 -2.350; O 3.414 -1.989 -0.682; H 4.096 -2.527 -0.213; H 2.756 -2.613 -1.056; O 2.974 2.190 -0.558; H 3.427 2.967 -0.197; H 2.010 2.399 -0.568; O 0.035 -2.677 3.008; H 0.352 -3.533 3.333; H 0.699 -2.006 3.290; O -0.609 3.185 1.932; H -1.488 3.589 1.866; H -0.772 2.237 2.143; O -3.368 4.612 -2.271; H -3.554 4.995 -1.398; H -4.244 4.435 -2.649; O -1.689 2.433 -2.209; H -2.318 3.193 -2.206; H -2.062 1.744 -1.616"}], "notes_on_the_results": {"doubts": ["[Ni(CH₄N₂O)(H₂O)₅]²⁺: In a cluster with outer waters: It has an imaginary wavenumber of 102i cm⁻¹, which was counted as real, so it may not be a minimum."]}, "run_times": ["a search by a learned potential (OrbMol-v2, with a cheap continuum), with single points by B3LYP-D4 in C-PCM water in PySCF, 3 runs (3 to 19 atoms): 18 to 114 s each on 8 vCPUs (AMD EPYC, Intel Xeon).", "relaxation of the likeliest forms by B3LYP-D4 in C-PCM water, in PySCF, 2 runs (19 to 24 atoms): 481 to 1,424 s each on 8 vCPUs (AMD EPYC).", "a search by a learned potential (OrbMol-v2, with a cheap continuum), with single points and forces by B3LYP-D4 in C-PCM water in PySCF, 2 runs (19 to 24 atoms): 189 to 1,016 s each on 8 vCPUs (AMD EPYC).", "relaxation of the likeliest forms by B3LYP-D4 in C-PCM water, in PySCF, 2 runs (3 to 8 atoms): 17 to 35 s each on 4 vCPUs (AMD EPYC).", "vibrations by B3LYP-D4 in C-PCM water, in PySCF, 2 runs (3 to 8 atoms): 5 to 46 s each on 4 vCPUs (AMD EPYC, Intel Xeon).", "def2-TZVPD single points in PySCF, in four functionals in SMD water, and in ωB97M-V also in C-PCM and a vacuum, 9 runs (3 to 24 atoms): 11 to 1,441 s each on 4 vCPUs (AMD EPYC, Intel Xeon).", "vibrations by B3LYP-D4 in C-PCM water, in PySCF, 2 runs (19 to 24 atoms): 258 to 874 s each on 16 vCPUs (AMD EPYC).", "a search of outer waters by a learned potential (OrbMol-v2, with a cheap continuum), 7 runs (44 to 60 atoms): 619 to 1,663 s each on 32 vCPUs (AMD EPYC, Intel Xeon).", "relaxation with outer waters by B3LYP-D4 in C-PCM water, in PySCF, 6 runs (44 to 55 atoms): 217 to 1,260 s each on 16 vCPUs (AMD EPYC, Intel Xeon).", "vibrations with outer waters by B3LYP-D4 in C-PCM water, in PySCF, 16 runs (44 to 60 atoms): 1,134 to 2,751 s each on 32 vCPUs (AMD EPYC, Intel Xeon).", "def2-TZVPD single points in PySCF, in three functionals in SMD water, 3 runs (55 atoms): 1,381 to 1,486 s each on 16 vCPUs (AMD EPYC, Intel Xeon).", "def2-TZVPD single points in PySCF, in three functionals in SMD water, 3 runs (44 atoms): 898 to 1,211 s each on 8 vCPUs (AMD EPYC, Intel Xeon).", "relaxation with outer waters by B3LYP-D4 in C-PCM water, in PySCF (60 atoms): 1,308 s on 32 vCPUs (AMD EPYC).", "def2-TZVPD single points in PySCF, in three functionals in SMD water (60 atoms): 1,235 s on 32 vCPUs (Intel Xeon)."]}